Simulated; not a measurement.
{"formula": "TlMnSe2", "space_group": "R-3m", "property": "orbital make-up of the electronic states", "method": {"name": "r²SCAN, with Löwdin's projections of the states", "program": "our DFT code", "known_error": "In our tests on 61 crystals, our DFT code and VASP agreed within 0.05 eV on a centre and 1 point on a share nine times in ten, but another choice of orbitals often changes a share by 10 to 60% of itself, and typically moves a centre by 0.1 eV, or by 0.3 for an early metal's d and 0.7 for a metal's p."}, "notes": ["Our DFT code projects the states on free atoms' orbitals, made orthogonal by Löwdin's method, and our own script averages over energy, so counts and shares are approximate.", "A shell's centre is the mean energy of the middle 80% of its filled states, over all its element's atoms, and its marks are the means around their 10% and 90% points. Its count includes its share of the bonds, so a formally empty shell has one too.", "Energies are from the Fermi level, and states are counted down to −12 eV, or −17 for Tl 6s, Tl 6p and Se 4p. A shell may have gaps between its marks, so its centre is a mean and needn't be a level. Weight in a distant band can pull a mark far out, and the centre too.", "Densities of states are of both spins, and are converged to about 5%, except beside narrow peaks and in dips. Those at the Fermi level are averaged over about 0.1 eV, so beside a steep edge they take in its tail.", "The rest of the states lies in shells that aren't named, such as most elements' outer s, or in no orbital, as between the atoms. Most metals' empty p shells aren't projected on, so their neighbours' counts and shares take in part of that weight.", "These states are calculated without spin–orbit coupling, which would split Se 4p and Tl 6p.", "The remaining notes are on the crystal's structure and ground state.", "Without a U, r²SCAN can turn an insulating sulfide or selenide with moments into a metal, as r²SCAN did GaV₄S₈ in our tests, though most such metals had no gap in HSE06 either.", "r²SCAN can give a metal moments that are too large, or that the real one lacks, and can choose the wrong order."], "caution": "The crystal's structure or ground state is in some doubt; see the notes after the results.", "structure": {"cell": {"a": 3.856, "c": 22.27}, "sites": [["Tl", "3a", 0, 0, 0], ["Mn", "3b", 0, 0, 0.5], ["Se", "6c", 0, 0, 0.2292]], "relaxed_in": "r²SCAN", "starting_structure": "a calculated one from the Open Quantum Materials Database"}, "values": {"filled_shells": {"Tl 6s": {"electrons_per_atom": 1.8, "centre_eV": -5.08, "lower_mark_eV": -6.9, "upper_mark_eV": -1.5}, "Tl 6p": {"electrons_per_atom": 1.1, "centre_eV": null, "lower_mark_eV": null, "upper_mark_eV": -0.9}, "Mn 3d": {"electrons_per_atom": 5.3, "centre_eV": -3.45, "lower_mark_eV": -4.5, "upper_mark_eV": -1.7}, "Se 4p": {"electrons_per_atom": 4.7, "centre_eV": -2.94, "lower_mark_eV": -5.3, "upper_mark_eV": -1.0}}, "states_at_the_fermi_level_per_eV_per_atom": 0.32, "mean_states_per_eV_per_atom_in_ranges_from_the_fermi_level": {"−1.5 to 0 eV": 0.42, "−0.3 to 0 eV": 0.37, "0 to 0.3 eV": 0.36, "0 to 1.5 eV": 0.22}, "shares_at_the_fermi_level_percent": {"Se 4p": 64, "Mn 3d": 20, "Tl 6p": 6, "Tl 6s": 6, "the rest": 4}, "states_at_the_fermi_level_per_eV_per_atom_of_its_element": {"Tl 6s": 0.076, "Tl 6p": 0.079, "Mn 3d": 0.25, "Se 4p": 0.41}}, "ground_state": {"method": "r²SCAN", "program": "our DFT code", "energy_above_hull_meV_per_atom": 11, "magnetic_order": "ferromagnetic"}, "notes_on_the_results": {"notes": ["Part of Tl 6p lies far down, among the s bands, which pull its lower mark down to −13.3 eV, and can pull its centre too, which comes out at −5.29 eV, so neither is given as a value.", "Within 1.5 eV of the Fermi level the density of states, per eV and atom and averaged over about 0.1 eV, is highest (0.63) at the upper end of that range. Unaveraged, it is under 0.002, as in a gap or a very light band, from about +0.87 to +1.17 eV.", "The remaining notes are on the crystal's structure and ground state.", "The crystal lies 11 meV per atom above another structure of this formula, one from our own calculations in space group Pnma."]}, "run_times": {"this_property": ["Our DFT code, r²SCAN single point with density of states (4 atoms, 11×11×11 k-mesh, 20×20×20 k-mesh for the density of states, spin-polarised): 27 s on 16 vCPUs (AMD EPYC)."]}}